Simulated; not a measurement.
{"material": "amorphous SiO₂/largely crystalline HfO₂ with an oxide layer of 75% Sr and 25% Ge", "family": "dipole layers between amorphous silica and largely crystalline hafnia", "design": {"dopant": "Ge", "codopant": "Sr", "share": 75}, "added_cations_1e14_per_cm2": {"Ge": 1.81, "Sr": 5.44}, "method": "Learned potentials made this structure. NEP89 quenched the two films, and PET-MAD relaxed them, and then, with every mass set to 25 u, melted the middle of the stack at 5000 K, held it at 3200 K for 4.5 ps, cooled it to 1400 K in 9 ps and then to 100 K, and relaxed it. r²SCAN at 500 eV (PAW, Γ point, dipole correction) then relaxed it for up to 12 steps, towards 0.12 eV/Å. Atoms tagged 0 stayed where the potentials put them, and those tagged 2 moved as one body. The undoped stacks' and crystalline oxides' values were calculated beforehand in the DFT code, with the same PAW files. A threshold shift is the vacuum step of a blank, which is the same stack with a layer of HfO₂, less this stack's.", "check_against_measurements": "This method missed its check: for six elements, differences between mean shifts were 0.32 V off, where 0.25 was allowed and predicting no change gives 0.44. That supports a large change's direction, and not its size. The other quantities are unchecked. No measured shift was compared for Ge. Measured with Sr alone, in other stacks: the most negative of five caps of unknown dose (Kirsch et al., Applied Physics Letters, 2008), whose shifts were 0.25 to 0.6 V in size (Sivasubramani et al., VLSI Symposium 2007).", "limits": "There is no silicon channel, gate metal or fixed charge, and the layer was put at the interface by hand. The potentials have no explicit long-range electrostatics. PET-MAD's energies favour large dipoles more than r²SCAN's do, so it probably exaggerates differences between layers. The slab's free faces can set its gap. The melt's height is fixed by an assumed volume for each oxide, which the added thickness mostly repeats.", "note": "This is one small glass. Its step scatters from glass to glass by 0.6 to 1.2 V, depending on the layer, so only the mean of many is a prediction. A state's shares are as the DFT code divides it among the atoms, and another division would give other shares.", "zero_of_the_shifts": "The blank only adds HfO₂ to HfO₂, which should shift nothing, yet its vacuum step lies 0.26 ± 0.05 V from that of the stack with no layer, for an unknown cause. So the zero of these shifts is unsure by about that much, and those from the blank were mostly more negative than the measured ones.", "threshold_shift_of_all_cells_V": {"mean": -0.923, "standard_error": 0.083, "cells": 128, "mean_from_the_stack_with_no_layer": -0.659}, "r2SCAN": {"vacuum_step_hafnia_less_silica_eV": 0.456, "slab_gap_eV": 3.521, "highest_filled_state_shares": {"O": 0.95, "Si": 0.0, "Hf": 0.04, "Sr": 0.0, "Ge": 0.0}, "lowest_empty_state_shares": {"O": 0.69, "Si": 0.2, "Hf": 0.01, "Sr": 0.09, "Ge": 0.01}, "threshold_shift_V": -1.454, "largest_force_left_eV_per_angstrom": 0.117, "dopants": {"Ge": {"effective_coordination_number": 3.91, "oxygen_bond_angstrom": 1.762, "share_of_its_oxygens_on_Si": 0.0, "share_of_its_oxygens_on_Hf": 0.62}, "Sr": {"effective_coordination_number": 4.74, "oxygen_bond_angstrom": 2.49, "share_of_its_oxygens_on_Si": 0.15, "share_of_its_oxygens_on_Hf": 0.7}}, "Si_O_Si_bridges": 47, "oxygens_on_one_Si": 2, "O_O_bonds": 0}, "structure_from_the_learned_potentials": {"cell_angstrom": [10.5, 10.5, 29.0], "elements": "O O Si Si Si Si O Si O O O Si O O O O O O O O Si Si Si Si O O O O O O O Si O O O O O O Si O Si O O O Si Si Si Si O O Si Si Si O O O Si O O O O O O Si Si Si O O O O O O Hf O O O Hf O Hf O O Hf Hf O Hf O O O O Hf O Hf Hf O O O O O O O O O O O O O O O O Hf O O Hf Hf O Hf O O O O Hf Hf Hf O Hf Hf Hf Hf O O O O O O Hf O O O O Hf Hf O O Hf Sr Ge O Sr O O O O Sr Sr Sr Ge O O O O Sr O", "tags": "010000111110011101010010010000100010011011011011111011111011000100110000112111222221222122211122112221212111111212222112121212211211222112112121111111111111111111", "positions_angstrom": [[1.488, 1.186, 6.945], [3.705, 1.543, 9.819], [5.208, 3.607, 6.289], [2.001, 6.512, 8.51], [0.108, 1.765, 7.639], [2.524, 10.424, 6.719], [0.391, 3.885, 11.016], [8.282, 1.153, 11.784], [3.634, 3.369, 11.797], [4.054, 0.737, 12.273], [7.137, 2.293, 12.027], [10.142, 4.735, 7.939], [2.964, 9.984, 8.238], [10.107, 8.887, 10.11], [4.754, 9.675, 10.263], [8.123, 0.007, 12.934], [0.076, 7.246, 5.145], [9.503, 4.166, 16.343], [6.92, 10.474, 6.157], [5.848, 9.383, 12.712], [5.449, 0.636, 6.491], [6.545, 5.991, 6.43], [4.276, 4.854, 11.577], [3.738, 6.014, 6.154], [5.057, 3.62, 7.905], [6.621, 3.826, 9.95], [7.717, 6.801, 5.675], [5.443, 2.107, 5.812], [2.614, 6.814, 5.321], [1.752, 9.341, 5.787], [1.878, 7.264, 9.936], [5.653, 4.68, 8.968], [9.348, 0.839, 7.13], [1.266, 7.563, 7.514], [7.77, 8.541, 11.118], [9.539, 5.99, 7.119], [3.376, 6.123, 7.739], [3.46, 8.607, 12.207], [9.62, 4.85, 10.713], [9.103, 8.836, 6.26], [4.531, 9.724, 11.873], [0.223, 1.793, 9.288], [10.342, 3.314, 7.159], [9.743, 1.789, 11.879], [6.978, 3.84, 11.519], [9.23, 7.217, 6.074], [3.298, 1.843, 11.354], [7.426, 8.974, 12.677], [4.52, 5.248, 10.021], [9.152, 4.482, 9.202], [0.395, 2.269, 10.845], [4.172, 0.146, 9.116], [2.624, 7.373, 12.811], [8.389, 4.588, 11.745], [9.983, 6.4, 10.784], [1.094, 7.758, 12.265], [0.496, 7.644, 10.751], [7.96, 9.428, 8.354], [1.718, 1.628, 11.484], [8.226, 0.44, 10.341], [6.523, 4.466, 5.863], [3.907, 4.44, 5.726], [3.986, 0.092, 5.972], [8.52, 9.39, 9.911], [1.427, 7.761, 5.897], [8.323, 10.082, 6.928], [5.765, 4.644, 12.296], [3.343, 5.947, 12.305], [5.176, 6.732, 5.964], [1.083, 5.178, 8.55], [6.45, 5.825, 8.081], [5.37, 0.556, 8.111], [7.459, 1.864, 19.657], [3.956, 3.316, 18.049], [7.496, 4.267, 22.032], [0.406, 5.668, 18.32], [5.805, 9.632, 18.534], [9.186, 5.654, 20.189], [7.496, 8.047, 23.411], [0.501, 6.801, 21.83], [3.996, 4.272, 22.042], [5.747, 5.383, 22.316], [3.994, 8.05, 23.417], [5.818, 8.194, 19.969], [5.746, 0.139, 22.324], [0.496, 4.271, 22.042], [9.246, 1.502, 23.804], [5.718, 0.417, 20.133], [2.245, 1.506, 23.811], [3.996, 2.802, 23.435], [5.746, 1.504, 23.802], [0.424, 7.056, 19.726], [7.538, 7.037, 19.661], [2.281, 2.976, 19.997], [2.246, 9.199, 23.848], [2.246, 3.951, 23.855], [3.464, 1.555, 15.367], [9.224, 8.206, 19.845], [9.242, 3.947, 23.853], [0.499, 9.525, 22.032], [3.988, 1.553, 21.848], [7.466, 8.505, 18.005], [2.245, 6.756, 23.795], [0.506, 8.442, 18.071], [7.495, 1.549, 21.846], [7.434, 3.259, 18.098], [0.636, 3.133, 18.111], [5.793, 5.664, 20.061], [10.25, 6.272, 14.989], [5.73, 4.492, 18.238], [7.416, 0.512, 18.108], [3.984, 6.801, 21.831], [9.26, 9.724, 18.351], [0.498, 8.049, 23.416], [5.748, 9.195, 23.843], [2.246, 0.145, 22.329], [7.496, 9.522, 22.025], [2.186, 8.16, 20.005], [3.996, 8.532, 18.284], [3.994, 9.526, 22.032], [2.161, 9.603, 18.595], [0.496, 2.802, 23.436], [3.998, 1.935, 19.708], [9.247, 6.752, 23.784], [0.532, 1.854, 19.756], [9.246, 5.382, 22.316], [2.246, 5.389, 22.32], [4.011, 7.1, 19.799], [3.949, 0.57, 18.123], [5.749, 3.948, 23.854], [0.578, 0.481, 18.294], [2.297, 0.415, 20.19], [5.744, 6.754, 23.782], [0.498, 1.554, 21.849], [7.496, 2.8, 23.432], [2.238, 5.664, 20.197], [9.212, 0.413, 20.101], [9.245, 9.192, 23.841], [2.373, 9.723, 16.418], [9.248, 4.36, 18.402], [9.248, 0.139, 22.325], [3.932, 5.843, 18.277], [7.494, 6.795, 21.828], [2.23, 4.504, 18.488], [0.683, 1.632, 16.094], [0.511, 4.825, 15.562], [5.568, 5.086, 16.254], [3.642, 3.828, 15.04], [9.508, 10.139, 16.315], [2.601, 7.363, 14.381], [7.789, 8.131, 13.962], [1.153, 3.509, 14.618], [4.024, 7.131, 16.256], [7.851, 6.03, 15.566], [0.505, 8.413, 15.348], [3.828, 0.221, 16.337], [5.714, 2.96, 19.884], [2.09, 5.121, 16.448], [5.309, 9.768, 16.283], [9.254, 2.925, 19.871], [7.417, 0.06, 15.49], [7.652, 5.781, 18.07]]}, "structure_after_r2SCAN": {"cell_angstrom": [10.5, 10.5, 29.0], "elements": "O O Si Si Si Si O Si O O O Si O O O O O O O O Si Si Si Si O O O O O O O Si O O O O O O Si O Si O O O Si Si Si Si O O Si Si Si O O O Si O O O O O O Si Si Si O O O O O O Hf O O O Hf O Hf O O Hf Hf O Hf O O O O Hf O Hf Hf O O O O O O O O O O O O O O O O Hf O O Hf Hf O Hf O O O O Hf Hf Hf O Hf Hf Hf Hf O O O O O O Hf O O O O Hf Hf O O Hf Sr Ge O Sr O O O O Sr Sr Sr Ge O O O O Sr O", "tags": "010000111110011101010010010000100010011011011011111011111011000100110000112111222221222122211122112221212111111212222112121212211211222112112121111111111111111111", "positions_angstrom": [[1.488, 1.186, 6.945], [3.683, 1.542, 9.791], [5.208, 3.607, 6.289], [2.001, 6.512, 8.51], [0.108, 1.765, 7.639], [2.524, 10.424, 6.719], [0.378, 3.896, 11.004], [8.26, 1.136, 11.757], [3.634, 3.374, 11.737], [4.051, 0.734, 12.224], [7.13, 2.289, 12.007], [10.142, 4.735, 7.939], [2.964, 9.984, 8.238], [10.102, 8.906, 10.113], [4.755, 9.661, 10.236], [8.119, -0.049, 12.862], [0.076, 7.246, 5.145], [9.446, 4.145, 16.174], [6.92, 10.474, 6.157], [5.836, 9.376, 12.664], [5.449, 0.636, 6.491], [6.545, 5.991, 6.43], [4.269, 4.862, 11.562], [3.738, 6.014, 6.154], [5.057, 3.62, 7.905], [6.623, 3.818, 9.934], [7.717, 6.801, 5.675], [5.443, 2.107, 5.812], [2.614, 6.814, 5.321], [1.752, 9.341, 5.787], [1.868, 7.272, 9.92], [5.653, 4.68, 8.968], [9.348, 0.839, 7.13], [1.266, 7.563, 7.514], [7.725, 8.509, 11.038], [9.539, 5.99, 7.119], [3.376, 6.123, 7.739], [3.432, 8.611, 12.154], [9.612, 4.862, 10.706], [9.103, 8.836, 6.26], [4.512, 9.719, 11.846], [0.223, 1.798, 9.277], [10.342, 3.314, 7.159], [9.715, 1.782, 11.827], [6.968, 3.835, 11.507], [9.23, 7.217, 6.074], [3.29, 1.847, 11.332], [7.402, 8.934, 12.6], [4.527, 5.261, 10.004], [9.146, 4.483, 9.192], [0.389, 2.28, 10.838], [4.172, 0.146, 9.116], [2.61, 7.382, 12.793], [8.374, 4.597, 11.728], [9.966, 6.414, 10.73], [1.082, 7.746, 12.247], [0.488, 7.652, 10.747], [7.96, 9.428, 8.354], [1.709, 1.637, 11.471], [8.194, 0.439, 10.306], [6.523, 4.466, 5.863], [3.907, 4.44, 5.726], [3.986, 0.092, 5.972], [8.516, 9.392, 9.9], [1.427, 7.761, 5.897], [8.323, 10.082, 6.928], [5.762, 4.652, 12.27], [3.331, 5.96, 12.26], [5.176, 6.732, 5.964], [1.083, 5.178, 8.55], [6.45, 5.825, 8.081], [5.37, 0.556, 8.111], [7.407, 1.867, 19.493], [3.888, 3.308, 17.822], [7.434, 4.299, 21.861], [0.347, 5.686, 18.142], [5.739, 9.63, 18.4], [9.124, 5.671, 20.007], [7.434, 8.08, 23.24], [0.439, 6.833, 21.659], [3.934, 4.305, 21.871], [5.685, 5.416, 22.145], [3.932, 8.083, 23.246], [5.754, 8.203, 19.81], [5.684, 0.172, 22.153], [0.434, 4.304, 21.871], [9.184, 1.534, 23.633], [5.655, 0.448, 19.963], [2.183, 1.539, 23.64], [3.934, 2.835, 23.264], [5.684, 1.536, 23.631], [0.371, 7.06, 19.57], [7.472, 7.038, 19.486], [2.231, 3.015, 19.815], [2.184, 9.231, 23.677], [2.184, 3.984, 23.684], [3.582, 1.454, 15.115], [9.154, 8.217, 19.684], [9.18, 3.979, 23.682], [0.437, 9.558, 21.861], [3.926, 1.586, 21.678], [7.388, 8.498, 17.83], [2.183, 6.789, 23.624], [0.467, 8.434, 17.951], [7.433, 1.581, 21.675], [7.394, 3.255, 17.944], [0.576, 3.128, 17.936], [5.741, 5.677, 19.882], [10.224, 6.126, 14.644], [5.692, 4.483, 18.097], [7.37, 0.499, 17.946], [3.922, 6.834, 21.66], [9.196, 9.718, 18.235], [0.436, 8.081, 23.245], [5.686, 9.227, 23.672], [2.184, 0.177, 22.158], [7.434, 9.554, 21.854], [2.127, 8.189, 19.876], [3.916, 8.534, 18.138], [3.932, 9.558, 21.861], [2.104, 9.615, 18.47], [0.434, 2.834, 23.265], [3.934, 1.949, 19.531], [9.185, 6.784, 23.612], [0.474, 1.881, 19.596], [9.184, 5.415, 22.144], [2.184, 5.421, 22.149], [3.936, 7.1, 19.63], [3.92, 0.566, 17.941], [5.687, 3.981, 23.683], [0.493, 0.473, 18.165], [2.258, 0.46, 20.012], [5.682, 6.787, 23.611], [0.436, 1.586, 21.678], [7.434, 2.832, 23.261], [2.179, 5.694, 20.008], [9.136, 0.441, 19.946], [9.183, 9.224, 23.67], [2.27, 9.784, 16.289], [9.197, 4.363, 18.245], [9.186, 0.171, 22.154], [3.886, 5.838, 18.091], [7.432, 6.828, 21.657], [2.162, 4.517, 18.307], [0.611, 1.497, 15.944], [0.46, 4.72, 15.342], [5.562, 5.035, 16.081], [3.632, 3.743, 15.088], [9.485, 10.014, 16.183], [2.628, 7.383, 14.355], [7.736, 8.05, 13.855], [1.115, 3.36, 14.477], [4.174, 7.138, 16.111], [7.825, 5.877, 15.351], [0.513, 8.194, 15.431], [3.795, 0.161, 16.169], [5.643, 2.984, 19.688], [1.992, 5.103, 16.26], [5.231, 9.636, 16.148], [9.202, 2.944, 19.715], [7.381, -0.188, 15.399], [7.595, 5.779, 17.88]]}, "run_times": ["melt and quench of 2 cells with the learned potential PET-MAD, 64 runs (162 atoms): 2,434 to 6,188 s each on 4 vCPUs (AMD EPYC, Intel Xeon).", "r²SCAN relaxation, 128 runs (162 atoms): 106 to 1,242 s each on 16 vCPUs (AMD EPYC, Intel Xeon).", "HSE06 single point, 4 runs (162 atoms): 413 to 866 s each on 16 vCPUs (AMD EPYC, Intel Xeon)."]}